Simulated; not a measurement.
{"formula": "Eu3Co2In15", "space_group": "P4/mbm", "property": "Mössbauer parameters", "of": {"nucleus": "151Eu"}, "method": {"name": "r²SCAN", "program": "dft", "known_error": "In our tests its isomer shifts missed 26 measured ones by 1.3 mm/s on average, of a range of 14."}, "notes": ["The parameters are for atoms at rest. Velocities are for the γ ray of 21.54 keV. The coupling is eQVzz, for the ground level's tabulated quadrupole moment Q of +903 mb (Stone, IAEA, INDC(NDS)-0833, 2021). A site's number counts its element's sites in the structure's order.", "The isomer shift is against EuF₃, from the density at the nucleus by a straight line that is fitted to the measured shifts of 26 sites. It spreads the shifts of Eu(II) about half as widely again as they are measured. For Eu(III) it has held only in oxides and a fluoride. Beside Cl and Br, r²SCAN left that ion partly divalent, and its shift 4 mm/s too low. We haven't compared this nucleus's calculated couplings with measured ones.", "Spin–orbit coupling is left out, which can move the gradients at and beside Eu and In. In our tests it moved some heavy elements' by next to nothing, and Bi's in Bi₂Se₃ by over half.", "The gradients are those of the magnetic state, whose order, uneven filling of the orbitals or slight distortion can give a site a gradient or an asymmetry that the structure's symmetry forbids.", "In a metal, Eu that is really trivalent or of intermediate valence can come out too nearly divalent, with a shift that is several mm/s too low.", "The remaining notes are on the crystal's structure and ground state.", "r²SCAN puts Eu's filled 4f levels too high, which narrows the gap of a compound of divalent Eu or closes it, and its volume can be 5% too small. r²SCAN puts the magnetic metals Cr, Fe and Co too low in energy beside many of their compounds, so one that has been made can seem unstable, most of all where that element is among its competing phases.", "r²SCAN can give a metal moments that are too large, or that the real one lacks, and can choose the wrong order."], "caution": "The crystal's structure or ground state is in some doubt; see the notes after the results.", "structure": {"cell": {"a": 14.743, "c": 4.378}, "sites": [["Eu", "2a", 0, 0, 0], ["Eu", "4g", 0.1757, 0.6757, 0], ["Co", "4g", 0.379, 0.879, 0], ["In", "2d", 0, 0.5, 0], ["In", "4h", 0.2963, 0.7963, 0.5], ["In", "8i", 0.07, 0.2108, 0], ["In", "8j", 0.0023, 0.3484, 0.5], ["In", "8j", 0.0817, 0.845, 0.5]], "relaxed_in": "r²SCAN", "starting_structure": "a measured one from the Crystallography Open Database"}, "values": {"sites": {"Eu1": {"isomer_shift_mm_per_s": -8.5, "quadrupole_coupling_mm_per_s": -1.27, "Vzz_1e21_V_per_m2": -1.01, "asymmetry": 0, "Vzz_axis": "along c"}, "Eu2": {"isomer_shift_mm_per_s": -11.5, "quadrupole_coupling_mm_per_s": -9.1, "Vzz_1e21_V_per_m2": -7.24, "asymmetry": 0.8, "Vzz_axis": "along c"}}, "mean_isomer_shift_mm_per_s": -10.5}, "ground_state": {"method": "r²SCAN", "program": "dft", "energy_above_hull_meV_per_atom": 3, "magnetic_order": "antiferromagnetic", "kind_of_order_is_decided_in_this_method": false}, "notes_on_the_results": {"notes": ["No hyperfine field is given, since in our tests at Eu and Gd its contact part was 3 to 8 times the whole measured field.", "The remaining notes are on the crystal's structure and ground state.", "The magnetic order is undecided, since the lowest states are too close to rank with confidence."]}, "run_times": {"this_property": ["r²SCAN single point with electric field gradients, 2 runs (80 atoms, spin-polarised): 13 min (45 k-points) and 49 min (54 k-points) on 16 vCPUs (Intel Xeon)."]}}